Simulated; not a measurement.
{"formula": "TaNbSe4", "space_group": "C2/m", "property": "electric field gradients and quadrupole couplings", "method": {"name": "r²SCAN+rVV10", "program": "dft", "known_error": "In our tests on 74 crystals, 83 quadrupole couplings of various elements lay typically 10% from the measured ones, and within 25% four times in five, though small ones can be far off."}, "notes": ["The gradients are for atoms at rest. Vzz is the tensor's principal value of largest size. A coupling is the size of eQVzz/h, for the isotope's tabulated quadrupole moment Q (Stone, IAEA, INDC(NDS)-0833, 2021). A site's number counts its element's sites in the structure's order.", "Spin–orbit coupling is left out, which can move the gradients at and beside Ta. In our tests it moved some heavy elements' by next to nothing, and Bi's in Bi₂Se₃ by over half."], "caution": "Some of these results are doubtful; see the notes after them.", "values": {"sites": {"Ta": {"Vzz_1e21_V_per_m2": -18.2, "asymmetry": 0.02, "isotope": "181Ta", "quadrupole_coupling_size_MHz": 1396, "highest_NQR_line_MHz": 299}, "Nb": {"Vzz_1e21_V_per_m2": -7.54, "asymmetry": 0.0, "Vzz_axis": "at 50° to its shortest bond (to Se)", "isotope": "93Nb", "quadrupole_coupling_size_MHz": 58.3, "highest_NQR_line_MHz": 9.72}, "Se1": {"Vzz_1e21_V_per_m2": -2.74, "asymmetry": 0.33}, "Se2": {"Vzz_1e21_V_per_m2": -2.67, "asymmetry": 0.28}}}, "structure": {"cell": {"a": 13.949, "b": 3.487, "c": 6.042, "beta": 115.66}, "sites": [["Ta", "2a", 0, 0, 0], ["Nb", "2d", 0, 0.5, 0.5], ["Se", "4i", 0.1307, 0, 0.462], ["Se", "4i", 0.3697, 0, 0.0345]], "relaxed_in": "r²SCAN+rVV10", "starting_structure": "a calculated one from the Alexandria database"}, "ground_state": {"method": "r²SCAN+rVV10", "program": "dft", "energy_above_hull_meV_per_atom": 36, "magnetic_order": "none"}, "notes_on_the_results": {"notes": ["By Löwdin's projections, Nb's d orbitals hold 4.11 electrons, and dxy + dx²−y² − (dxz + dyz)/2 − dz² is −0.15, with z along the axis of Vzz. These counts move charge from anions to cations, so they compare only between sites with like neighbours, and to about 0.03 electron. A positive imbalance makes Vzz more positive, but uneven p orbitals, which aren't counted, often outweigh it.", "At Ta, Se1 and Se2, a coarser mesh of k-points may change the gradient by up to a quarter, or by 0.04 × 10²¹ V/m² where it is small.", "The remaining notes are on the crystal's structure and ground state.", "Another structure of this formula, one built by analogy with a form of TaWSe₄, in space group P-6m2, lies 35 meV per atom below the crystal."]}, "run_times": {"this_property": ["r²SCAN+rVV10 single point with electric field gradients, 2 runs (6 atoms): 22 s (1,536 k-points) and 33 s (3,072 k-points) on 16 vCPUs (Intel Xeon).", "r²SCAN+rVV10 single point (6 atoms, 640 k-points): 10 s on 16 vCPUs (AMD EPYC).", "Together these used 17 vCPU-minutes."]}}